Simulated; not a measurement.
{"step": "Me-amd* + H2O2* → HMe-amd* + OOH*", "abbreviations": {"HMe-amd": "N,N'-dimethylacetamidine, C4H10N2", "Me-amd": "N,N'-dimethylacetamidinate, C4H9N2"}, "face": "Co(0001)", "about": "Part of a network of reactions for the thermal atomic layer deposition of Co on itself. The slab was cut from the crystal at rev-vdW-DF2's lattice (a = 2.478, c = 4.003 Å), and is 6.0 Å thick, with its lowest 50% of atoms held. It's a magnet in rev-vdW-DF2, with up to 1.7 μB on an atom, and the learned potentials that proposed its structures take no spin. In rev-vdW-DF2's tests of this slab with Cl, CO and an adatom, a finer k-mesh than the energies' moved an energy of adsorption by up to 0.02 eV (1.2%), a wider cell (where the site was the same) by 0.01 eV (0.7%), and more held layers by 0.02 eV (0.9%), where the percentages are of those energies' mean size. r²SCAN+rVV10 makes the clean slab a stronger magnet than rev-vdW-DF2 does (1.80 μB an atom against 1.67), and can stand apart on it: counted from CH₄ and H₂, it puts a C atom 0.67 eV higher, against at most 0.13 on the pure metals without spin.", "method": "Plane-wave PAW DFT in our DFT code. rev-vdW-DF2 made the structures and vibrations, from starts that learned potentials proposed, and r²SCAN+rVV10, optB88-vdW and RPBE are single points on those structures. optB88-vdW is close kin to rev-vdW-DF2, so their agreement shows little, and RPBE has no dispersion, so it binds large fragments too weakly. A star marks what is adsorbed. Each fragment is alone in its cell on a clean face, where a film that grows is crowded and rough. Energies are electronic, with no zero-point energy unless they say so. The slab is Co64, with its lowest 32 atoms held, in a cell of 0.85 nm² by 25 Å, with a dipole correction. Its k-mesh is 2×2 shifted for structures and 3×3 shifted for energies, which are extrapolated from a Gaussian smearing of 0.2 eV. Each energy had a search for lower electronic states. rev-vdW-DF2's also tested for a magnet, and the other methods have spin only where it found one. Wavenumbers are with the slab held still, so by the reduced mass the stretch of a bond to one of its atoms is too low, by up to about half where that atom is much the lighter. Reactants and products are each at their lowest found, and apart, from runs that aren't among those timed here. Atoms count as bonded within 1.22 times the sum of their covalent radii plus 0.1 Å, and hollows of different stacking aren't told apart.", "search": "The learned potential PET-MAD began 18 scans and 40 guesses with the bonds half made, and refined the lowest, which it also tried at 24 other places. Another learned potential climbed from 32 copies of the lowest tops. DFT tried 2 of the lowest paths, and a lower one may exist. Moves between sites and conformers are taken to be faster than the step. One calculator jumped between all these structures, which is the likely cause of any warning on its trajectory's energy.", "known_errors": ["Against 15 barriers of small molecules on Ru, Rh, Ir and NiAl, derived from measurements (three are those of functionals that match molecular beams, one of them RPBE), the mean absolute error was 0.41 eV (46% of the mean size) in rev-vdW-DF2, 0.50 (55%) in r²SCAN+rVV10, 0.35 (39%) in optB88-vdW and 0.16 (18%) in RPBE. On average rev-vdW-DF2 put the 7 from the gas 0.56 eV (77%) too low, the 5 splittings on the surface 0.29 eV (31%) too low and the 3 recombinations 0.28 eV (22%) too high. In rev-vdW-DF2, 29 differences between them of over 0.2 eV (0.87 on average) were 58% off, and 86% had the right sign. So rev-vdW-DF2 missed our pass mark (0.2 eV and 25%, with differences under 50% off and 85% right in sign). RPBE met it. Trends between faces are barely tested. No measured case had a halogen, a precursor or a large ligand, or was on Mo or a silicide.", "A random 162 steps were searched again on PET-MAD alone, about three times as hard and from another seed. In rev-vdW-DF2 its top was over 0.1 eV lower (about 14% of a typical barrier) in 24, and that much higher in 11. Only 10 of the lower ones were converged saddles that lead to the products, and those were at most 0.5 eV lower.", "As a test of the program alone, VASP made r²SCAN+rVV10 single points on the same structures for 1099 steps of smaller fragments without spin. Its barriers differed from our DFT code's by a mean 0.004 eV (0.6% of their mean size), and by at most 0.03."], "outcome": "The top is a saddle that was converged on DFT's forces, with a negative curvature along its mode. DFT relaxations from its two sides gave the structures before and after it. Those could stop at 0.05 eV/Å, so either may be a shelf and no true minimum.", "top_above_the_reactants_eV": {"rev-vdW-DF2": 0.08, "r²SCAN+rVV10": 0.17, "optB88-vdW": 0.1, "RPBE": 0.44, "range": "0.36 eV, 182% of their mean size (0.09 eV without RPBE)"}, "rates": {"about": "By transition-state theory, at kT/h over the highest in free energy of the top and the two sides, with no tunnelling, diffusion or count of equivalent paths. Where two fragments meet, a constant is per site, and is to be multiplied by both coverages. The adsorbate's atoms vibrate harmonically on a rigid slab, with imaginary modes and those under 50 cm⁻¹ raised to that, which understates the entropy of what is loosely bound.", "°C": [200, 300, 400], "forward": {"rev-vdW-DF2_zero_point_change_to_the_top_eV": -0.11, "rev-vdW-DF2_prefactor_over_the_top_at_300_°C_per_s": "2.2e+11", "log10_rate_constant_per_s": {"rev-vdW-DF2": [11.7, 11.6, 11.5], "r²SCAN+rVV10": [10.7, 10.8, 10.9], "optB88-vdW": [11.5, 11.4, 11.4], "RPBE": [7.8, 8.4, 8.9], "range": [3.9, 3.2, 2.6], "range_without_RPBE": [1.0, 0.8, 0.6]}}}, "in_rev-vdW-DF2": {"apart": {"Me-amd*": "N to 2 Co; N to 1 Co", "H2O2*": "O to 1 Co", "HMe-amd*": "N to 2 Co; C to 1 Co; N to 1 Co"}, "along_the_path": {"before": {"eV_against_the_top_on_the_structures_mesh": -0.18, "parting_O18–H19_Å": 1.01, "forming_N5–H19_Å": 1.76, "bonded": "N to 1 Co; N to 2 Co; O to 1 Co"}, "top": {"eV_against_the_top_on_the_structures_mesh": 0.0, "parting_O18–H19_Å": 1.26, "forming_N5–H19_Å": 1.25, "bonded": "N to 1 Co; N to 2 Co; O to 1 Co"}, "after": {"eV_against_the_top_on_the_structures_mesh": -0.12, "parting_O18–H19_Å": 1.71, "forming_N5–H19_Å": 1.06, "bonded": "N to 1 Co; C to 1 Co; N to 2 Co; O to 1 Co"}}, "at_the_top": {"bonds_to_the_slab_Å": {"N5–Co(s)": [2.05], "N11–Co(s)": [2.05, 2.07], "O18–Co(s)": [1.95]}, "own_bonds_Å": {"C1–N5": 1.47, "N5–C6": 1.38, "C6–C7": 1.5, "C6–N11": 1.37, "N11–C12": 1.48, "O16–O18": 1.5, "N5–H19": 1.25, "O18–H19": 1.26}, "bader_charge_e": -0.72, "bader_charges_e": {"C1": 0.31, "N5": -1.09, "C6": 0.79, "C7": 0.02, "N11": -1.09, "C12": 0.29, "O16": -0.59, "O18": -0.59}, "work_function_eV": {"clean": 5.21, "with_it": 4.13}, "d_band_centre_of_the_bonded_atoms_when_clean_eV": -1.39, "moment_of_the_cell_μB": {"clean": 106.89, "with_it": 106.17}, "largest_move_of_a_slab_atom_Å": 0.15, "wavenumbers_cm-1": "822i 56 69 89 115 124 135 179 187 198 216 227 237 254 297 314 341 354 410 474 511 529 610 692 771 927 985 1006 1069 1081 1088 1101 1128 1247 1276 1319 1327 1353 1390 1397 1401 1417 1427 1434 1444 1452 1590 2839 2892 2917 2927 2961 2989 3016 3019 3054 3252", "structure_Å": "C1 0.00 0.00 2.87; H2 -0.31 -1.02 2.58; H3 -0.15 0.14 3.95; H4 1.07 0.10 2.65; N5 -0.71 1.03 2.10; C6 -2.07 1.17 2.30; C7 -2.77 0.31 3.32; H8 -2.41 -0.72 3.28; H9 -2.59 0.70 4.34; H10 -3.86 0.29 3.14; N11 -2.65 2.28 1.77; C12 -3.69 2.91 2.61; H13 -4.50 2.22 2.90; H14 -3.22 3.33 3.51; H15 -4.15 3.76 2.06; O16 1.73 2.94 2.85; H17 2.32 2.55 2.15; O18 0.49 3.21 2.06; H19 -0.13 2.13 2.16; Co(s) -0.57 1.00 0.06; Co(s) -3.12 1.08 0.14; Co(s) -1.91 3.22 0.10; Co(s) 0.64 3.24 0.11"}}, "notes": ["OOH* has no energy, as it relaxed to OH* + O*."], "run_times": ["a search for a fragment's poses with the learned potential PET-MAD (79 atoms): 673 s on 16 vCPUs (Intel Xeon).", "a search for a step's saddles with the learned potential PET-MAD (83 atoms): 2,668 s on 16 vCPUs (AMD EPYC).", "rev-vdW-DF2 search for a saddle and its ends in our DFT code, with the learned potential PET-MAD choosing the steps, 2 runs (83 atoms): 288 to 5,405 s each on 16 vCPUs (AMD EPYC).", "rev-vdW-DF2 relaxation of a slab in our DFT code (64 atoms): 82 s on 16 vCPUs (Intel Xeon).", "rev-vdW-DF2 single point on a slab in our DFT code, with a search for lower electronic states, 3 runs (64 to 83 atoms): 125 to 431 s each on 16 vCPUs (AMD EPYC, Intel Xeon).", "r²SCAN+rVV10 single point on a slab in our DFT code, with a search for lower electronic states, 2 runs (64 to 83 atoms): 301 to 865 s each on 16 vCPUs (AMD EPYC, Intel Xeon).", "optB88-vdW single point on a slab in our DFT code, with a search for lower electronic states, 2 runs (64 to 83 atoms): 136 to 258 s each on 16 vCPUs (AMD EPYC).", "RPBE single point on a slab in our DFT code, with a search for lower electronic states, 2 runs (64 to 83 atoms): 103 to 293 s each on 16 vCPUs (AMD EPYC, Intel Xeon).", "searches for saddles and their ends with a learned potential, and not DFT (83 atoms): 31 s on one shared H100.", "rev-vdW-DF2 force constants of an adsorbate by finite differences in our DFT code, 4 runs (83 atoms): 438 to 825 s each on 16 vCPUs (AMD EPYC, Intel Xeon)."]}